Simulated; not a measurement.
{"material": "LaScO₃/BaTiO₃ on BaTiO₃(001)", "family": "junctions of perovskite oxides", "design": {"substrate": "BaTiO3", "face": "001", "first": "LaScO3", "second": "BaTiO3"}, "junction": "LaScO₃/BaTiO₃ on BaTiO₃(001)", "structure": "perovskite", "substrate": "BaTiO₃", "face": "(001)", "method": {"program": "dft", "version": "0.2.0 for most permittivities and relaxations of superlattices", "settings": "PAW at 520 eV. Each layer is relaxed in r²SCAN as a strained bulk crystal. Its band edges are those of a dielectric-dependent hybrid, which is PBE0 with its share of exact exchange set once to the inverse of the layer's electronic permittivity in r²SCAN. r²SCAN adds the shifts from a finer k-mesh and from spin–orbit coupling. The potentials at the atoms of an r²SCAN superlattice line up the two layers, whose middles are held while the interfaces relax, and the barriers are the mean of its two interfaces'."}, "check_against_measurements": {"summary": "The barrier for holes was compared with five measured junctions (Schafranek et al., 2011; Treske et al., 2015; Baniecki et al., 2017; Kim et al., 2019; Hoffmann et al., 2026), which are too few for a verdict. Two of the five are photoemission values that their authors think 0.3 and 0.4 eV too small, and two more junctions were left out since laboratories disagree. Its mean error was 0.58 eV in a value, more than the measured values' mean size of 0.34 eV, and 0.43 eV in a change between two junctions, which beats predicting no change (0.73 eV) only through one of the five. Two barriers calculated as 1.1 eV were measured as 0.16 and 0.30 eV, and one calculated as −0.54 eV as 0.15 eV. HSE06, which hadn't been chosen beforehand, did better on the same five, with 0.37 eV in a value and 0.16 eV in a change. The barrier for electrons did worse than predicting no change, with a mean error of 1.2 eV on six junctions, whose values were derived from valence offsets and gaps, or from tunnelling fits that their authors call underestimates (Kim et al., 2017 and 2019; Cho et al., 2021). Alloys and the gaps are unchecked.", "properties": {"barrier for holes": {"bar": "missed, with too few cases, an error in a change of 0.43 eV, against a bar of 0.35 and 0.73 for predicting no change, and an error in a value of 0.58 eV, against a bar of 0.17", "least_change_taken_as_resolved": "0.75 eV"}}, "failed": {"barrier for electrons": "an error in a change of 0.83 eV, against a bar of 0.13 and 0.27 for predicting no change"}}, "warnings": "An alloy is one small ordered cell, the interfaces are undoped, and the atoms don't vibrate. Whether a layer could be grown, or would relax its strain, separate or take another structure, is untested. Each bulk layer keeps a centre of inversion, so a ferroelectric is calculated unpolarised. The superlattice's free planes can polarise. In five junctions with a titanate, barring their moves in the plane changed the r²SCAN line-up by up to 0.05 eV. Relaxed in the DFT code's r²SCAN, eleven alloys' lattice constants lay from 0.1% below to 0.8% above the interpolated ones, so an alloy's strains can be out by that much. Two B cations in equal amounts are in rock-salt order, whose gap may be far from a random alloy's. The layers share an AO plane at one interface and a BO₂ plane at the other, and the barriers are the mean of the two. Those planes leave no charge even where the cations' valences differ, so any electron gas is left out.", "definitions": "The barrier for electrons is the second layer's conduction edge less the first's, and that for holes is the first's valence edge less the second's. Of the four methods, the last is the result, and the only one that the check against measurements speaks of. The substrate only sets the lattice in the plane. Strain is positive under tension, against a lattice that in an alloy is interpolated linearly between calculated ones.", "barriers_from_the_first_layer_into_the_second_eV": {"r²SCAN": {"electrons": -2.369, "holes": 0.064}, "HSE06": {"electrons": -2.662, "holes": 0.071}, "dielectric-dependent hybrid": {"electrons": -2.784, "holes": -0.212}, "that hybrid with spin–orbit coupling": {"electrons": -2.801, "holes": -0.21}}, "calculated_alignment": "straddling (type I)", "layers": [{"material": "LaScO₃", "is_an_ordered_model_of_an_alloy": false, "strains_along_the_cell_vectors_in_the_plane_percent": [-1.47, -1.47], "principal_strains_in_the_plane_percent": [-1.47, -1.47], "strain_along_the_growth_percent": 1.14, "mean_bonds_A": {"Sc–O": 2.091}, "mean_B_O_B_angles_degrees": {"in the plane": 148.7, "across the plane": 149.5}, "electronic_permittivity_r2scan": 4.65, "share_of_exact_exchange": 0.215, "orbitals_of_the_edges_r2scan": {"valence": {"O 2p": 0.959, "La 5p": 0.011, "La 5d": 0.019, "La 4f": 0.006}, "conduction": {"O 2p": 0.025, "Sc 3d": 0.631, "La 5d": 0.107, "La 4f": 0.236}}, "gap_eV": {"r²SCAN": 4.477, "HSE06": 5.812, "dielectric-dependent hybrid": 6.199, "that hybrid with spin–orbit coupling": 6.198}, "structure_before_relaxing_A": {"symbols": ["O", "O", "O", "O", "O", "O", "O", "O", "O", "O", "O", "O", "Sc", "Sc", "Sc", "Sc", "La", "La", "La", "La"], "cell": [[5.649, 0.0, 0.0], [0.0, 5.649, 0.0], [0.0, 0.0, 8.179116]], "positions": [[1.271025, 1.553475, -0.204495], [4.095525, 1.271025, 0.204495], [1.553475, 4.377975, -0.204495], [4.377975, 4.095525, 0.204495], [0.282426, 0.0, 2.044779], [2.542074, 2.8245, 2.044779], [1.271025, 1.553475, 4.294053], [4.095525, 1.271025, 3.885063], [1.553475, 4.377975, 4.294053], [4.377975, 4.095525, 3.885063], [-0.282426, 0.0, 6.134337], [3.106926, 2.8245, 6.134337], [0.0, 0.0, 0.0], [2.8245, 2.8245, 0.0], [0.0, 0.0, 4.089558], [2.8245, 2.8245, 4.089558], [2.8245, 0.0, 2.044779], [0.0, 2.8245, 2.044779], [2.8245, 0.0, 6.134337], [0.0, 2.8245, 6.134337]]}, "structure_after_relaxing_A": {"symbols": ["O", "O", "O", "O", "O", "O", "O", "O", "O", "O", "O", "O", "Sc", "Sc", "Sc", "Sc", "La", "La", "La", "La"], "cell": [[5.649, 0.0, 0.0], [0.0, 5.649, 0.0], [0.0, 0.0, 8.199076]], "positions": [[1.157108, 1.671468, 7.773316], [3.981608, 1.153032, 0.42576], [1.667392, 4.495968, 7.773316], [4.491892, 3.977532, 0.42576], [0.536631, 0.153287, 2.049769], [2.287869, 2.977787, 2.049769], [1.157108, 1.671468, 4.525299], [3.981608, 1.153032, 3.673778], [1.667392, 4.495968, 4.525299], [4.491892, 3.977532, 3.673778], [5.112369, -0.153287, 6.149307], [3.361131, 2.671213, 6.149307], [0.0, -0.0, -0.0], [2.8245, 2.8245, -0.0], [0.0, -0.0, 4.099538], [2.8245, 2.8245, 4.099538], [2.884002, -0.21739, 2.049769], [-0.059502, 2.60711, 2.049769], [2.764998, 0.21739, 6.149307], [0.059502, 3.04189, 6.149307]]}}, {"material": "BaTiO₃", "is_an_ordered_model_of_an_alloy": false, "strains_along_the_cell_vectors_in_the_plane_percent": [0.0, 0.0], "principal_strains_in_the_plane_percent": [0.0, 0.0], "strain_along_the_growth_percent": -0.01, "mean_bonds_A": {"Ti–O": 1.997}, "mean_B_O_B_angles_degrees": {"in the plane": 180.0, "across the plane": 180.0}, "electronic_permittivity_r2scan": 6.04, "share_of_exact_exchange": 0.165, "orbitals_of_the_edges_r2scan": {"valence": {"O 2p": 1.0}, "conduction": {"Ti 3d": 1.0}}, "gap_eV": {"r²SCAN": 2.173, "HSE06": 3.222, "dielectric-dependent hybrid": 3.203, "that hybrid with spin–orbit coupling": 3.187}, "structure_before_relaxing_A": {"symbols": ["O", "O", "O", "O", "O", "O", "O", "O", "O", "O", "O", "O", "Ti", "Ti", "Ti", "Ti", "Ba", "Ba", "Ba", "Ba"], "cell": [[5.649, 0.0, 0.0], [0.0, 5.649, 0.0], [0.0, 0.0, 7.988]], "positions": [[1.271025, 1.553475, -0.199722], [4.095525, 1.271025, 0.199722], [1.553475, 4.377975, -0.199722], [4.377975, 4.095525, 0.199722], [0.282418, 0.0, 1.997], [2.542082, 2.8245, 1.997], [1.271025, 1.553475, 4.193722], [4.095525, 1.271025, 3.794278], [1.553475, 4.377975, 4.193722], [4.377975, 4.095525, 3.794278], [-0.282418, 0.0, 5.991], [3.106918, 2.8245, 5.991], [0.0, 0.0, 0.0], [2.8245, 2.8245, 0.0], [0.0, 0.0, 3.994], [2.8245, 2.8245, 3.994], [2.8245, 0.0, 1.997], [0.0, 2.8245, 1.997], [2.8245, 0.0, 5.991], [0.0, 2.8245, 5.991]]}, "structure_after_relaxing_A": {"symbols": ["O", "O", "O", "O", "O", "O", "O", "O", "O", "O", "O", "O", "Ti", "Ti", "Ti", "Ti", "Ba", "Ba", "Ba", "Ba"], "cell": [[5.649, 0.0, 0.0], [0.0, 5.649, 0.0], [0.0, 0.0, 7.987592]], "positions": [[1.412402, 1.412211, 7.987475], [4.236902, 1.412289, 0.000116], [1.412098, 4.236711, 7.987475], [4.236598, 4.236789, 0.000116], [0.000198, -4.3e-05, 1.996898], [2.824302, 2.824457, 1.996898], [1.412402, 1.412211, 3.993912], [4.236902, 1.412289, 3.99368], [1.412098, 4.236711, 3.993912], [4.236598, 4.236789, 3.99368], [5.648802, 4.3e-05, 5.990694], [2.824698, 2.824543, 5.990694], [0.0, 0.0, -0.0], [2.8245, 2.8245, -0.0], [-0.0, 0.0, 3.993796], [2.8245, 2.8245, 3.993796], [2.824537, -9e-06, 1.996898], [-3.7e-05, 2.824491, 1.996898], [2.824463, 9e-06, 5.990694], [3.7e-05, 2.824509, 5.990694]]}}], "superlattice": {"thicknesses_A": {"BaTiO₃": 22.0, "LaScO₃": 26.6}, "atoms_held": [1, 3, 6, 8, 11, 14, 17, 20, 23, 26, 29, 31, 34, 36, 39, 42, 45, 48, 51, 53, 56, 59, 63, 66, 70, 73, 76, 79, 82, 85, 89, 92, 95, 98, 102, 105, 108, 111, 115, 118], "structure_before_relaxing_A": {"symbols": ["O", "O", "O", "O", "O", "O", "O", "O", "O", "O", "O", "O", "O", "O", "O", "O", "O", "O", "O", "O", "O", "O", "O", "O", "O", "O", "O", "O", "O", "O", "O", "O", "O", "Ti", "Ti", "Ti", "Ti", "Ti", "Ti", "Ti", "Ti", "Ti", "Ti", "Ti", "Ba", "Ba", "Ba", "Ba", "Ba", "Ba", "Ba", "Ba", "Ba", "Ba", "Ba", "O", "O", "O", "O", "O", "O", "O", "O", "O", "O", "O", "O", "O", "O", "O", "O", "O", "O", "O", "O", "O", "O", "O", "O", "O", "O", "O", "O", "O", "O", "O", "O", "O", "O", "O", "O", "O", "O", "O", "Sc", "Sc", "Sc", "Sc", "Sc", "Sc", "Sc", "Sc", "Sc", "Sc", "Sc", "Sc", "Sc", "La", "La", "La", "La", "La", "La", "La", "La", "La", "La", "La", "La", "La"], "cell": [[5.649, 0.0, 0.0], [0.0, 5.649, 0.0], [0.0, 0.0, 48.612875]], "positions": [[1.412402, 1.412211, 48.612758], [1.412402, 1.412211, 7.987475], [1.412402, 1.412211, 15.975067], [4.236902, 1.412289, 7.987708], [4.236902, 1.412289, 15.9753], [1.412098, 4.236711, 48.612758], [1.412098, 4.236711, 7.987475], [1.412098, 4.236711, 15.975067], [4.236598, 4.236789, 7.987708], [4.236598, 4.236789, 15.9753], [0.000198, 5.648957, 1.996898], [0.000198, 5.648957, 9.98449], [0.000198, 5.648957, 17.972082], [2.824302, 2.824457, 1.996898], [2.824302, 2.824457, 9.98449], [2.824302, 2.824457, 17.972082], [1.412402, 1.412211, 3.993912], [1.412402, 1.412211, 11.981504], [1.412402, 1.412211, 19.969096], [4.236902, 1.412289, 3.99368], [4.236902, 1.412289, 11.981272], [4.236902, 1.412289, 19.968864], [1.412098, 4.236711, 3.993912], [1.412098, 4.236711, 11.981504], [1.412098, 4.236711, 19.969096], [4.236598, 4.236789, 3.99368], [4.236598, 4.236789, 11.981272], [4.236598, 4.236789, 19.968864], [5.648802, 4.3e-05, 5.990694], [5.648802, 4.3e-05, 13.978286], [2.824698, 2.824543, 5.990694], [2.824698, 2.824543, 13.978286], [2.824698, 2.824543, 21.965878], [-0.0, -0.0, 0.0], [-0.0, -0.0, 7.987592], [-0.0, -0.0, 15.975184], [2.8245, 2.8245, 7.987592], [2.8245, 2.8245, 15.975184], [-0.0, -0.0, 3.993796], [-0.0, -0.0, 11.981388], [-0.0, -0.0, 19.96898], [2.8245, 2.8245, 3.993796], [2.8245, 2.8245, 11.981388], [2.8245, 2.8245, 19.96898], [2.824537, 5.648991, 1.996898], [2.824537, 5.648991, 9.98449], [2.824537, 5.648991, 17.972082], [5.648963, 2.824491, 1.996898], [5.648963, 2.824491, 9.98449], [5.648963, 2.824491, 17.972082], [2.824463, 9e-06, 5.990694], [2.824463, 9e-06, 13.978286], [3.7e-05, 2.824509, 5.990694], [3.7e-05, 2.824509, 13.978286], [3.7e-05, 2.824509, 21.965878], [1.157108, 1.671468, 23.589887], [1.157108, 1.671468, 31.788963], [1.157108, 1.671468, 39.988039], [3.981608, 1.153032, 24.441407], [3.981608, 1.153032, 32.640483], [3.981608, 1.153032, 40.839559], [3.981608, 1.153032, 0.42576], [1.667392, 4.495968, 23.589887], [1.667392, 4.495968, 31.788963], [1.667392, 4.495968, 39.988039], [4.491892, 3.977532, 24.441407], [4.491892, 3.977532, 32.640483], [4.491892, 3.977532, 40.839559], [4.491892, 3.977532, 0.42576], [0.536631, 0.153287, 26.065416], [0.536631, 0.153287, 34.264492], [0.536631, 0.153287, 42.463568], [2.287869, 2.977787, 26.065416], [2.287869, 2.977787, 34.264492], [2.287869, 2.977787, 42.463568], [1.157108, 1.671468, 28.540946], [1.157108, 1.671468, 36.740022], [1.157108, 1.671468, 44.939098], [3.981608, 1.153032, 27.689425], [3.981608, 1.153032, 35.888501], [3.981608, 1.153032, 44.087577], [1.667392, 4.495968, 28.540946], [1.667392, 4.495968, 36.740022], [1.667392, 4.495968, 44.939098], [4.491892, 3.977532, 27.689425], [4.491892, 3.977532, 35.888501], [4.491892, 3.977532, 44.087577], [5.112369, 5.495713, 21.965878], [5.112369, 5.495713, 30.164954], [5.112369, 5.495713, 38.36403], [5.112369, 5.495713, 46.563106], [3.361131, 2.671213, 30.164954], [3.361131, 2.671213, 38.36403], [3.361131, 2.671213, 46.563106], [-0.0, -0.0, 24.015647], [-0.0, -0.0, 32.214723], [-0.0, -0.0, 40.413799], [2.8245, 2.8245, 24.015647], [2.8245, 2.8245, 32.214723], [2.8245, 2.8245, 40.413799], [2.8245, 2.8245, -0.0], [-0.0, -0.0, 28.115185], [-0.0, -0.0, 36.314261], [-0.0, -0.0, 44.513337], [2.8245, 2.8245, 28.115185], [2.8245, 2.8245, 36.314261], [2.8245, 2.8245, 44.513337], [2.884002, 5.43161, 26.065416], [2.884002, 5.43161, 34.264492], [2.884002, 5.43161, 42.463568], [5.589498, 2.60711, 26.065416], [5.589498, 2.60711, 34.264492], [5.589498, 2.60711, 42.463568], [2.764998, 0.21739, 21.965878], [2.764998, 0.21739, 30.164954], [2.764998, 0.21739, 38.36403], [2.764998, 0.21739, 46.563106], [0.059502, 3.04189, 30.164954], [0.059502, 3.04189, 38.36403], [0.059502, 3.04189, 46.563106]]}, "structure_after_relaxing_A": {"symbols": ["O", "O", "O", "O", "O", "O", "O", "O", "O", "O", "O", "O", "O", "O", "O", "O", "O", "O", "O", "O", "O", "O", "O", "O", "O", "O", "O", "O", "O", "O", "O", "O", "O", "Ti", "Ti", "Ti", "Ti", "Ti", "Ti", "Ti", "Ti", "Ti", "Ti", "Ti", "Ba", "Ba", "Ba", "Ba", "Ba", "Ba", "Ba", "Ba", "Ba", "Ba", "Ba", "O", "O", "O", "O", "O", "O", "O", "O", "O", "O", "O", "O", "O", "O", "O", "O", "O", "O", "O", "O", "O", "O", "O", "O", "O", "O", "O", "O", "O", "O", "O", "O", "O", "O", "O", "O", "O", "O", "O", "Sc", "Sc", "Sc", "Sc", "Sc", "Sc", "Sc", "Sc", "Sc", "Sc", "Sc", "Sc", "Sc", "La", "La", "La", "La", "La", "La", "La", "La", "La", "La", "La", "La", "La"], "cell": [[5.649, 0.0, 0.0], [0.0, 5.649, 0.0], [0.0, 0.0, 48.612875]], "positions": [[1.32174, 1.426481, 48.228214], [1.412402, 1.412211, 7.987475], [1.350111, 1.391698, 15.979568], [4.236902, 1.412289, 7.987708], [4.181328, 1.434297, 15.997633], [1.416639, 4.34484, 48.224518], [1.412098, 4.236711, 7.987475], [1.353447, 4.258662, 15.969824], [4.236598, 4.236789, 7.987708], [4.182275, 4.215955, 15.992342], [0.108734, 5.642508, 1.941191], [0.000198, 5.648957, 9.98449], [0.001211, 5.63149, 17.990943], [2.73949, 2.804197, 2.058076], [2.824302, 2.824457, 9.98449], [2.752839, 2.834018, 17.966648], [1.394001, 1.357927, 4.015284], [1.412402, 1.412211, 11.981504], [1.390913, 1.353217, 20.076064], [4.27094, 1.353712, 3.953869], [4.236902, 1.412289, 11.981272], [4.19741, 1.428877, 19.897085], [1.421491, 4.19542, 4.015328], [1.412098, 4.236711, 11.981504], [1.389335, 4.280719, 20.10434], [4.217454, 4.1921, 3.95591], [4.236598, 4.236789, 11.981272], [4.141444, 4.254294, 19.969506], [5.639693, -0.010925, 5.987208], [5.648802, 4.3e-05, 13.978286], [2.83396, 2.810782, 6.010955], [2.824698, 2.824543, 13.978286], [2.941225, 2.674426, 21.893757], [-0.064275, 0.03183, -0.056605], [0.0, 0.0, 7.987592], [0.102738, -0.00029, 15.976941], [2.8245, 2.8245, 7.987592], [2.923083, 2.827915, 15.987947], [0.017492, 0.102513, 3.995905], [0.0, 0.0, 11.981388], [0.064144, 0.030668, 19.994861], [2.809745, 2.934548, 3.970695], [2.8245, 2.8245, 11.981388], [2.926257, 2.856119, 19.995627], [2.834348, 5.674376, 1.989983], [2.824537, 5.648991, 9.98449], [2.846085, 5.658709, 17.965708], [5.63353, 2.85007, 1.992303], [5.648963, 2.824491, 9.98449], [5.679591, 2.832776, 17.979631], [2.830506, 0.018341, 6.001298], [2.824463, 9e-06, 13.978286], [-0.00425, 2.842268, 6.001375], [3.7e-05, 2.824509, 13.978286], [0.033303, 2.874586, 22.001757], [1.165437, 1.668425, 23.920431], [1.157108, 1.671468, 31.788963], [1.156412, 1.668977, 39.989663], [3.980874, 1.107489, 24.252171], [3.981608, 1.153032, 32.640483], [3.981328, 1.152565, 40.847535], [4.256858, 1.34571, 0.02449], [1.813829, 4.589173, 23.651031], [1.667392, 4.495968, 31.788963], [1.666026, 4.494575, 39.988124], [4.52456, 3.9561, 24.412978], [4.491892, 3.977532, 32.640483], [4.489505, 3.977073, 40.849164], [4.323315, 4.248883, 0.019794], [0.508575, 0.073999, 26.089087], [0.536631, 0.153287, 34.264492], [0.527799, 0.14706, 42.462618], [2.34194, 3.011575, 26.083388], [2.287869, 2.977787, 34.264492], [2.28942, 2.974643, 42.456017], [1.163481, 1.672348, 28.517428], [1.157108, 1.671468, 36.740022], [1.09579, 1.71595, 44.896585], [3.990043, 1.150933, 27.659451], [3.981608, 1.153032, 35.888501], [3.946394, 1.110368, 44.129696], [1.6728, 4.488556, 28.562236], [1.667392, 4.495968, 36.740022], [1.715671, 4.538759, 44.903802], [4.51346, 3.962843, 27.718904], [4.491892, 3.977532, 35.888501], [4.521252, 3.938571, 44.145715], [5.355315, 5.661677, 21.898185], [5.113038, 5.501437, 30.170974], [5.112369, 5.495713, 38.36403], [5.228079, 5.56623, 46.558361], [3.368111, 2.661712, 30.169899], [3.361131, 2.671213, 38.36403], [3.258014, 2.702438, 46.516753], [0.073751, -0.035641, 24.05262], [0.0, 0.0, 32.214723], [-0.002985, -0.00203, 40.410897], [2.807652, 2.807875, 24.057735], [2.8245, 2.8245, 32.214723], [2.824865, 2.822608, 40.409461], [2.831351, 2.860028, -0.064978], [0.001255, -0.010459, 28.122718], [0.0, 0.0, 36.314261], [0.018526, -0.014168, 44.504979], [2.848476, 2.831281, 28.125778], [2.8245, 2.8245, 36.314261], [2.796751, 2.806992, 44.497625], [2.899207, 5.446654, 26.016376], [2.884002, 5.43161, 34.264492], [2.880253, 5.422624, 42.467445], [5.636894, 2.599029, 26.073929], [5.589498, 2.60711, 34.264492], [5.586724, 2.597938, 42.473201], [2.886429, 0.125492, 21.963841], [2.766933, 0.215383, 30.165056], [2.764998, 0.21739, 38.36403], [2.803705, 0.137946, 46.582469], [0.068771, 3.041272, 30.15696], [0.059502, 3.04189, 38.36403], [-0.00929, 2.958125, 46.585554]]}}, "run_times": ["r²SCAN relaxation of a strained layer in the DFT code, 4 runs (20 atoms): 22 to 39 s each on 16 vCPUs (AMD EPYC).", "r²SCAN bands and permittivity of a strained layer in the DFT code, 2 runs (20 atoms): 65 to 106 s each on 16 vCPUs (AMD EPYC, Intel Xeon).", "r²SCAN, HSE06, dielectric-dependent hybrid and spin–orbit levels of a strained layer in the DFT code, 2 runs (20 atoms): 122 to 180 s each on 16 vCPUs (AMD EPYC).", "r²SCAN relaxation of the superlattice (120 atoms): 424 s on 16 vCPUs (Intel Xeon)."]}